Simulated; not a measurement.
{"formula": "Ba5Zn2(BO3)4F2", "space_group": "C2/c", "property": "Bader charges", "method": {"name": "r²SCAN, with Bader's analysis of the density", "program": "our DFT code", "known_error": "In our tests on over 100 crystals, our DFT code's and VASP's mean charges of an element differed by 0.01 e in the median, and by about 0.3 e at most, in perchlorates, where our DFT code's match a calculation with all the electrons."}, "notes": ["Sites are numbered by element in the order of the structure's list, and are given only where an element's atoms differ by 0.05 e or more.", "A Bader charge is not an oxidation state: in a salt it's usually smaller, and in an alloy it also counts how the atoms share the space.", "Our own script averages the atoms' charges, and gives any maximum of the density on a bond between two like atoms of a non-metal or metalloid to those atoms.", "The remaining notes are on the crystal's structure and ground state.", "The gap in r²SCAN is typically 20 to 30% too narrow, by our tests."], "structure": {"cell": {"a": 25.793, "b": 7.285, "c": 8.008, "beta": 105.55}, "sites": [["Ba", "4e", 0, 0.0692, 0.25], ["Ba", "8f", 0.0747, 0.3893, 0.6651], ["Ba", "8f", 0.1675, 0.0935, 0.4035], ["Zn", "8f", 0.1911, 0.3456, 0.0167], ["B", "8f", 0.0767, 0.1929, 0.03], ["B", "8f", 0.225, 0.3477, 0.7239], ["O", "8f", 0.0244, 0.2525, 0.9605], ["O", "8f", 0.0874, 0.0168, 0.0912], ["O", "8f", 0.1171, 0.3184, 0.0282], ["O", "8f", 0.182, 0.2739, 0.7721], ["O", "8f", 0.2179, 0.4093, 0.556], ["O", "8f", 0.2242, 0.1438, 0.1644], ["F", "8f", 0.0776, 0.3123, 0.3512]], "relaxed_in": "r²SCAN", "starting_structure": "a calculated one from the Materials Project"}, "values": {"mean_charges_e": {"Ba": 1.65, "Zn": 1.33, "B": 2.39, "O": -1.56, "F": -0.85}, "charges_of_unlike_sites_e": {"O1": -1.6, "O2": -1.6, "O3": -1.55, "O4": -1.55, "O5": -1.53, "O6": -1.54}, "mean_basin_volumes_Å3": {"Ba": 23.8, "Zn": 10.5, "B": 1.6, "O": 15.5, "F": 14.7}}, "ground_state": {"method": "r²SCAN", "program": "our DFT code", "energy_above_hull_meV_per_atom": 0, "magnetic_order": "none"}, "run_times": {"this_property": ["Our DFT code, r²SCAN single point with Bader charges (50 atoms, 60 k-points): 36 s on 16 vCPUs (AMD EPYC)."]}}